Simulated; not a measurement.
{"what": "The least recoil energy that knocks Br off a surface, as in sputtering and in the ion step of plasma atomic layer etching", "surface": "bare Ge(100), with buckled dimers (p(2×2)), then modified (added Br: 2 in the cell, or 1.6 per nm²)", "kick": "It's given to the Br atom, along the outward normal.", "series": "Other records change the material, its ending, the modifier, its coverage, the kicked atoms or the angle.", "method": "Born–Oppenheimer molecular dynamics in plane-wave PAW DFT, with r²SCAN in VASP, a cutoff of 400 eV and no dipole correction. It has a shifted 2×2 mesh, Gaussian smearing of 0.08 eV, whose free energy it follows, and the PAW files Br, Ge and H.", "search": "The kicked atoms are given one common velocity, and the rest start still, at 0 K. Velocity Verlet moves them on VASP's forces, with no thermostat and a time step that keeps each move under about 0.1 Å. As bonds stretch, the electrons are solved again from spin-polarised starts, and a lower state is taken. A trial near the threshold then goes back to about where that state became the lower. The energy that it still gains is added to the outward motion of the kicked atoms and their ligands. A trial ends once the leading atom has turned back, or has come clear, with whatever it carries, by 2.5 Å more than the covalent radii's sum and at least 4 Å, or by 0.8 Å less once it's over the whole slab and pulled by under 0.2 eV/Å. One that does neither in 1.6 ps or 700 steps, or that nears the slab's next image, counts as not leaving. One that is clear counts as leaving if it has energy to spare. That is its kinetic energy along the normal, less the binding that remains and the numerical drift of the total energy, of which a hot molecule, or one with atoms that weren't kicked, is charged only its rise's share. The binding comes from the slab and the fragment calculated apart, each neutral and as it stands. Kicks are tried until one that takes it off and one that doesn't lie within 6%. That assumes that a stronger kick never does less, which can fail where the atom runs into others or can take them with it. Where that seemed likely, a weaker kick was tried too.", "limits": "This is one site and one direction, and counts only the first flight. What leaves is taken to be neutral, and the electrons stay in their lowest state that was found. Their total spin is free to change, which a real flight may be too quick for, and would then cost more. There are no vibrations, which would spread the threshold, and no spin–orbit coupling, which would lower it for a heavy open-shell atom. It isn't the ion energy at which sputtering begins, since an ion passes on only part of its energy, and that has to be turned outwards.", "check_against_measurements": "Three thresholds in r²SCAN were checked against electron-beam damage. A threshold's largest part is the energy to free an atom, which was checked by 24 elements' cohesive energies, without zero-point or spin–orbit terms. In r²SCAN those are a mean of 0.36 eV (6%) off, and the differences between elements 0.51 eV (25%), of which 94% have the right sign. The three thresholds meet the marks that were set beforehand, but those differences miss theirs, of 20%, so a comparison between elemental solids is rough. Its bonds to other elements weren't checked.", "slab": "Br₂Ge₅₆H₁₆, over 128 Å². The slab was cut from the bulk crystal, with 7 atomic layers and an H-capped back. The lowest 2 layers and their H are held. Of the surface before its modification: The p(2×2) buckling stands in for the real face's closely related c(4×2). The modified layer is the lowest, in r²SCAN+rVV10 in our DFT code, of those that learned potentials proposed after 4,835 trial structures. A plasma leaves a layer that is less ordered, and often thicker. Its lattice is r²SCAN+rVV10's, from our DFT code. Its free atoms were relaxed in r²SCAN in VASP, to a largest force of 0.03 eV/Å.", "threshold_in_r²SCAN": {"eV": 3.77, "between_eV": [3.645, 3.845], "found": "where the spare energy vanishes, by interpolation", "the_Br_leaves_just_above_it_as": "Br", "ratio_to_the_frozen_removal_energy": 1.15}, "the_kicked_atoms": {"about": "In r²SCAN, before the kick. Bonds are judged by distance, up to 1.25 times the covalent radii's sum, but none is counted between a compound's cations, and only one for an H on a non-metal. Bader's charges scatter by about 0.1 e between like atoms, and divide a bond between the host's own atoms unreliably.", "kicked_mass_Da": 79.9, "depth_of_the_Br_under_the_highest_atom_Å": 0.0, "bonds_to_the_rest_Å": {"Br–Ge": [2.35]}, "Bader_charges_e": {"the_kicked_Br": -0.46, "mean_of_the_atoms_that_hold_it": {"Ge": 0.35}}, "the_slab's_gap_on_these_k_points_eV": 0.6}, "frozen_removal_energy": {"about": "The energy to take the kicked atoms far away with every atom frozen, theirs and the slab's, as single points on the r²SCAN structure. The slab and the free atoms are each neutral, and each the lowest that a few starting spins led to. The other methods start from r²SCAN's electronic states, and only rVV10 has long-range dispersion. Nothing relaxes, so it's more than a desorption energy.", "eV": {"r²SCAN": 3.29, "r²SCAN+rVV10": 3.41, "PBEsol": 3.45, "RPBE": 2.94, "HSE06": 3.23}, "the_methods": "agree that it costs energy", "spread_eV": 0.51, "spread_%_of_r²SCAN's": 15.5, "moments_in_r²SCAN_μB": {"free Br": 1, "the slab that is left": 1.0}}, "trials_in_r²SCAN": [{"kick_eV": 3.645, "outcome": "Br comes clear, but would fall back", "after_fs": 210, "steps_calculated": 43, "highest_rise_Å": 3.01, "kinetic_energy_along_the_normal_eV": 0.2, "binding_that_remains_eV": 0.34, "spare_eV": -0.14, "gained_by_changes_of_spin_state_eV": 0.02, "drift_of_the_total_energy_%_of_the_kick": 0.0}, {"kick_eV": 3.845, "outcome": "Br leaves", "after_fs": 169, "steps_calculated": 37, "highest_rise_Å": 2.94, "kinetic_energy_along_the_normal_eV": 0.46, "binding_that_remains_eV": 0.36, "spare_eV": 0.08, "gained_by_changes_of_spin_state_eV": 0.02, "drift_of_the_total_energy_%_of_the_kick": 0.3}, {"kick_eV": 4.91, "outcome": "Br leaves", "after_fs": 112, "steps_calculated": 33, "highest_rise_Å": 2.84, "kinetic_energy_along_the_normal_eV": 1.72, "binding_that_remains_eV": 0.37, "spare_eV": 1.33, "gained_by_changes_of_spin_state_eV": 0.01, "drift_of_the_total_energy_%_of_the_kick": 0.4}], "the_slowest_flight_that_left": {"about": "In r²SCAN, after the kick of 3.845 eV. The rise, the kinetic energy and the pull are along the normal, for the centre of mass of the kicked atoms with any ligands that hung on them, less any that have broken away. Their moment is that within the PAW spheres, which hold only part of it.", "columns": ["fs", "rise_Å", "kinetic_energy_eV", "the_cell's_potential_energy_eV", "pull_back_eV_per_Å", "moment_μB"], "rows": [[17.36, 0.51, 3.16, 0.66, 1.93, 0.0], [38.43, 1.04, 2.16, 1.54, 1.73, 0.0], [64.27, 1.57, 1.36, 2.26, 1.32, 0.0], [91.04, 2.0, 0.86, 2.76, 0.97, 0.0], [133.04, 2.55, 0.57, 3.04, 0.39, 0.42]], "hardest_pull_eV_per_Å": 1.93, "at_a_rise_of_Å": 0.51, "as_Br_comes_clear": {"angle_from_the_normal_deg": 18, "kinetic_energy_of_its_sideways_motion_eV": 0.05, "kinetic_energy_of_the_slab_eV": 0.15, "largest_move_of_an_atom_of_the_slab_Å": 0.6}}, "least_energy_of_a_particle_that_could_give_the_kick": {"about": "By the kinematics of one elastic head-on collision, from the r²SCAN threshold. They hold only for one direct hit from behind the atom, as by an electron that has crossed a thin foil, and aren't thresholds for a plasma's ions.", "an_ion_eV": {"He": 20.8, "Ne": 5.86, "Ar": 4.24, "Kr": 3.77, "Xe": 4.01}, "an_electron_keV": 123.0}, "tests_of_the_method": {"The frozen removal energy in r²SCAN on a Γ-centred 3×3 mesh": {"eV": 3.29, "difference_eV": 0.0, "difference_%": 0.1}}, "structure": {"about": "In Å, with atoms counted from 0.", "cell": [[11.313, 0.0, 0.0], [0.0, 11.313, 0.0], [0.0, 0.0, 25.4]], "symbols": ["Ge", "Ge", "Ge", "Ge", "Ge", "Ge", "Ge", "Ge", "Ge", "Ge", "Ge", "Ge", "Ge", "Ge", "Ge", "Ge", "H", "H", "H", "H", "H", "H", "H", "H", "H", "H", "H", "H", "H", "H", "H", "H", "Ge", "Ge", "Ge", "Ge", "Ge", "Ge", "Ge", "Ge", "Ge", "Ge", "Ge", "Ge", "Ge", "Ge", "Ge", "Ge", "Ge", "Ge", "Ge", "Ge", "Ge", "Ge", "Ge", "Ge", "Ge", "Ge", "Ge", "Ge", "Ge", "Ge", "Ge", "Ge", "Ge", "Ge", "Ge", "Ge", "Ge", "Ge", "Ge", "Ge", "Br", "Br"], "positions": [[8.485, 5.657, 2.938], [0.0, 8.485, 2.938], [8.485, 0.0, 2.938], [0.0, 2.828, 2.938], [2.828, 5.657, 2.938], [5.657, 8.485, 2.938], [2.828, 0.0, 2.938], [5.657, 2.828, 2.938], [9.899, 4.243, 4.352], [1.414, 7.071, 4.352], [9.899, 9.899, 4.352], [1.414, 1.414, 4.352], [4.243, 4.243, 4.352], [7.071, 7.071, 4.352], [4.243, 9.899, 4.352], [7.071, 1.414, 4.352], [7.63, 4.815, 2.007], [9.34, 6.498, 2.007], [0.842, 9.34, 2.007], [10.472, 7.63, 2.007], [7.648, 10.459, 2.0], [9.322, 0.855, 2.0], [10.459, 1.992, 2.0], [0.855, 3.665, 2.0], [1.992, 4.802, 2.0], [3.665, 6.511, 2.0], [4.802, 7.648, 2.0], [6.511, 9.322, 2.0], [1.974, 10.472, 2.007], [3.683, 0.842, 2.007], [4.815, 1.974, 2.007], [6.498, 3.683, 2.007], [0.006, 5.65, 5.768], [2.868, 8.447, 5.757], [11.301, 0.01, 5.756], [2.791, 2.866, 5.759], [5.647, 5.669, 5.756], [8.442, 8.528, 5.763], [5.675, 11.295, 5.76], [8.523, 2.789, 5.757], [1.399, 4.258, 7.26], [4.269, 7.061, 7.254], [1.43, 9.883, 7.083], [4.23, 1.427, 7.08], [7.087, 4.227, 7.083], [9.874, 7.096, 7.1], [7.056, 9.914, 7.276], [9.909, 1.388, 7.253], [2.819, 5.679, 8.705], [5.649, 8.482, 8.736], [2.855, -0.031, 8.459], [5.687, 2.802, 8.459], [8.485, 5.645, 8.494], [11.325, 8.485, 8.493], [8.488, 0.007, 8.736], [-0.022, 2.837, 8.705], [4.305, 4.186, 10.005], [7.229, 7.113, 10.091], [4.08, 9.875, 10.062], [7.095, 1.577, 10.062], [9.752, 4.204, 10.094], [1.453, 7.219, 10.094], [9.857, 9.741, 10.091], [1.471, 1.351, 10.005], [6.438, 4.957, 10.904], [8.926, 8.045, 11.714], [5.213, 0.444, 11.184], [8.081, 3.212, 11.727], [10.625, 6.346, 10.875], [2.445, 8.889, 11.727], [0.7, 10.532, 10.904], [3.418, 2.239, 11.23], [2.805, 2.851, 13.407], [5.746, -0.089, 13.405]], "held_atoms": [0, 1, 2, 3, 4, 5, 6, 7, 8, 9, 10, 11, 12, 13, 14, 15, 16, 17, 18, 19, 20, 21, 22, 23, 24, 25, 26, 27, 28, 29, 30, 31], "kicked_atoms": [73], "direction_of_the_kick": [0, 0, 1], "moves_of_over_0.2_Å_by_the_end_of_the_trial_at_3.845_eV": {"Ge 58": [0.14, 0.13, 0.22], "Ge 59": [-0.13, -0.14, 0.22], "Ge 66": [0.06, -0.06, 0.59], "Ge 71": [0.08, -0.08, 0.2], "Br 73": [-0.3, 0.3, 2.94]}}, "run_times": ["r²SCAN relaxation in VASP (74 atoms): 423 s on 32 vCPUs (AMD EPYC).", "single point in VASP (r²SCAN), 7 runs (73 to 74 atoms): 65 to 616 s each on 32 vCPUs (AMD EPYC, Intel Xeon).", "single points of a free atom or molecule in VASP, in several spin states (r²SCAN) (1 atoms): 54 s on 16 vCPUs (AMD EPYC).", "a leg of a r²SCAN trajectory in VASP, 5 runs (74 atoms): 1,098 to 4,704 s each on 32 vCPUs (AMD EPYC, Intel Xeon).", "single points in VASP (r²SCAN, r²SCAN+rVV10, PBEsol, RPBE), 2 runs (73 to 74 atoms): 169 to 690 s each on 32 vCPUs (Intel Xeon).", "single points of a free atom or molecule in VASP, in several spin states (r²SCAN, r²SCAN+rVV10, PBEsol, RPBE) (1 atoms): 83 s on 16 vCPUs (AMD EPYC).", "r²SCAN single point in VASP, with Bader's charges by critic2 (74 atoms): 166 s on 32 vCPUs (AMD EPYC).", "single points in VASP (r²SCAN, HSE06), 2 runs (73 to 74 atoms): 1,914 to 1,993 s each on 32 vCPUs (AMD EPYC, Intel Xeon).", "single points of a free atom or molecule in VASP, in several spin states (r²SCAN, HSE06) (1 atoms): 62 s on 16 vCPUs (Intel Xeon)."]}